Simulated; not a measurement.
{"series": "Core levels after adsorption of CF on Ru(0001)", "what_changes": "how the surface is ended", "about": "These values are gathered from the members' own records, and the series may have further members that aren't given here. A pair of members is compared in the methods that have both. The methods disagree on it if two put it in opposite orders, each by more than any stated margin, and it's otherwise too close to tell if one is within that margin. Signs are counted likewise. A percentage is null where the mean size is within the margin. Agreement between methods doesn't show that they're right.", "quantities": [{"quantity": "C 1s binding energy from the Fermi level, in eV", "methods_and_checks": ["Plane-wave PAW DFT in VASP 6.6.1, as the difference of total energies with and without a core hole, corrected on a surface for the hole's periodic images. Each functional takes the same structure, which r²SCAN+rVV10 in our DFT code relaxed, mostly from a learned potential's proposal. Each element's binding energies are tied to one measured line, so the functionals' agreement on their size shows little, and it's their changes between members that test them. The runs have a frozen core, and on our test molecules r²SCAN's 2p shifts of Al, Si, P and S were on average 6 to 7% larger than all-electron PySCF's, by up to 0.6 eV, and some metals' were off by as large a share or more. A small shift whose initial- and final-state parts nearly cancel can be off by a larger one. A member with unlike atoms of an element gives the sort that its note names. Unless the quantity names an element, that atom can be of another element from one member to the next, as the one that binds comes first. Outside metals each face has its own zero, its vacuum level, so a change of binding energy between faces includes that of their potentials, and spectra wouldn't show it as it stands. Members can differ in their site and coverage, and their own records have the known errors."], "members": [{"member": "bare Ru(0001)", "note": "1s of C in CF, bonded to F, and to 3 Ru of the surface; its sort is unchecked against measurements", "r²SCAN": 284.84, "RPBE": 284.88, "PBEsol": 285.09}, {"member": "Ru(0001), with a full layer of H in fcc hollows", "note": "1s of C in CF, bonded to F, and to 3 Ru of the surface; its sort is unchecked against measurements", "r²SCAN": 284.97, "RPBE": 285.02, "PBEsol": 285.23}, {"member": "Ru(0001), with a quarter layer of O in hcp hollows (2×2)", "note": "1s of C in CF, bonded to F, and to 3 Ru of the surface; its sort is unchecked against measurements", "r²SCAN": 284.92, "RPBE": 284.97, "PBEsol": 285.17}], "agreement": {"margin": 0.1, "all methods": {"on_each_member's_sign": {"agree": 3, "disagree": 0}, "on_each_pair's_order": {"agree": 1, "disagree": 0, "too_close_to_tell": 2}}, "RPBE against r²SCAN": {"on_each_member's_sign": {"agree": 3, "disagree": 0}, "on_each_pair's_order": {"agree": 1, "disagree": 0, "too_close_to_tell": 2}, "mean_difference": 0.0467, "mean_absolute_difference_as_percent_of_the_mean_size": 0.0, "mean_absolute_difference_in_changes_between_members_as_percent_of_their_mean_size": null}, "PBEsol against r²SCAN": {"on_each_member's_sign": {"agree": 3, "disagree": 0}, "on_each_pair's_order": {"agree": 1, "disagree": 0, "too_close_to_tell": 2}, "mean_difference": 0.253, "mean_absolute_difference_as_percent_of_the_mean_size": 0.1, "mean_absolute_difference_in_changes_between_members_as_percent_of_their_mean_size": null}}}, {"quantity": "F 1s binding energy from the Fermi level, in eV", "methods_and_checks": ["Plane-wave PAW DFT in VASP 6.6.1, as the difference of total energies with and without a core hole, corrected on a surface for the hole's periodic images. Each functional takes the same structure, which r²SCAN+rVV10 in our DFT code relaxed, mostly from a learned potential's proposal. Each element's binding energies are tied to one measured line, so the functionals' agreement on their size shows little, and it's their changes between members that test them. The runs have a frozen core, and on our test molecules r²SCAN's 2p shifts of Al, Si, P and S were on average 6 to 7% larger than all-electron PySCF's, by up to 0.6 eV, and some metals' were off by as large a share or more. A small shift whose initial- and final-state parts nearly cancel can be off by a larger one. A member with unlike atoms of an element gives the sort that its note names. Unless the quantity names an element, that atom can be of another element from one member to the next, as the one that binds comes first. Outside metals each face has its own zero, its vacuum level, so a change of binding energy between faces includes that of their potentials, and spectra wouldn't show it as it stands. Members can differ in their site and coverage, and their own records have the known errors."], "members": [{"member": "bare Ru(0001)", "note": "1s of F in CF, bonded to C; its sort is unchecked against measurements", "r²SCAN": 685.41, "RPBE": 685.45, "PBEsol": 685.47}, {"member": "Ru(0001), with a full layer of H in fcc hollows", "note": "1s of F in CF, bonded to C; its sort is unchecked against measurements", "r²SCAN": 685.92, "RPBE": 685.97, "PBEsol": 686.02}, {"member": "Ru(0001), with a quarter layer of O in hcp hollows (2×2)", "note": "1s of F in CF, bonded to C; its sort is unchecked against measurements", "r²SCAN": 685.69, "RPBE": 685.75, "PBEsol": 685.76}], "agreement": {"margin": 0.1, "all methods": {"on_each_member's_sign": {"agree": 3, "disagree": 0}, "on_each_pair's_order": {"agree": 3, "disagree": 0}}, "RPBE against r²SCAN": {"on_each_member's_sign": {"agree": 3, "disagree": 0}, "on_each_pair's_order": {"agree": 3, "disagree": 0}, "mean_difference": 0.05, "mean_absolute_difference_as_percent_of_the_mean_size": 0.0, "mean_absolute_difference_in_changes_between_members_as_percent_of_their_mean_size": 3.9}, "PBEsol against r²SCAN": {"on_each_member's_sign": {"agree": 3, "disagree": 0}, "on_each_pair's_order": {"agree": 3, "disagree": 0}, "mean_difference": 0.0767, "mean_absolute_difference_as_percent_of_the_mean_size": 0.0, "mean_absolute_difference_in_changes_between_members_as_percent_of_their_mean_size": 7.8}}}, {"quantity": "shift from the substrate's own line, of a surface atom that the species has changed, in eV", "methods_and_checks": ["Plane-wave PAW DFT in VASP 6.6.1, as the difference of total energies with and without a core hole, corrected on a surface for the hole's periodic images. Each functional takes the same structure, which r²SCAN+rVV10 in our DFT code relaxed, mostly from a learned potential's proposal. Each element's binding energies are tied to one measured line, so the functionals' agreement on their size shows little, and it's their changes between members that test them. The runs have a frozen core, and on our test molecules r²SCAN's 2p shifts of Al, Si, P and S were on average 6 to 7% larger than all-electron PySCF's, by up to 0.6 eV, and some metals' were off by as large a share or more. A small shift whose initial- and final-state parts nearly cancel can be off by a larger one. A member with unlike atoms of an element gives the sort that its note names. Unless the quantity names an element, that atom can be of another element from one member to the next, as the one that binds comes first. Outside metals each face has its own zero, its vacuum level, so a change of binding energy between faces includes that of their potentials, and spectra wouldn't show it as it stands. Members can differ in their site and coverage, and their own records have the known errors."], "members": [{"member": "bare Ru(0001)", "note": "3d5/2 of surface Ru bonded to 9 Ru, and to C of the species; its sort is unchecked against measurements", "r²SCAN": -0.26, "RPBE": -0.26, "PBEsol": -0.26}, {"member": "Ru(0001), with a full layer of H in fcc hollows", "note": "3d5/2 of surface Ru bonded to 2 H and 9 Ru, and to C of the species; its sort is unchecked against measurements", "r²SCAN": -0.2, "RPBE": -0.18, "PBEsol": -0.21}, {"member": "Ru(0001), with a quarter layer of O in hcp hollows (2×2)", "note": "3d5/2 of surface Ru bonded to O and 9 Ru, and to C of the species; its sort is unchecked against measurements", "r²SCAN": 0.12, "RPBE": 0.11, "PBEsol": 0.1}], "agreement": {"margin": 0.1, "all methods": {"on_each_member's_sign": {"agree": 2, "disagree": 0, "too_close_to_tell": 1}, "on_each_pair's_order": {"agree": 2, "disagree": 0, "too_close_to_tell": 1}}, "RPBE against r²SCAN": {"on_each_member's_sign": {"agree": 3, "disagree": 0}, "on_each_pair's_order": {"agree": 2, "disagree": 0, "too_close_to_tell": 1}, "mean_difference": 0.00333, "mean_absolute_difference_as_percent_of_the_mean_size": 5.2, "mean_absolute_difference_in_changes_between_members_as_percent_of_their_mean_size": 7.9}, "PBEsol against r²SCAN": {"on_each_member's_sign": {"agree": 2, "disagree": 0, "too_close_to_tell": 1}, "on_each_pair's_order": {"agree": 2, "disagree": 0, "too_close_to_tell": 1}, "mean_difference": -0.01, "mean_absolute_difference_as_percent_of_the_mean_size": 5.2, "mean_absolute_difference_in_changes_between_members_as_percent_of_their_mean_size": 5.3}}}]}